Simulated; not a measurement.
{"property": "hyperfine couplings of a paramagnetic defect, as ESR and ENDOR would see them", "host": "monoclinic HfO₂", "formula": "HfO2", "defect": "Al on a site of Hf next to Y on a site of Hf", "symbol": "Al_Hf–Y_Hf", "charge": -1, "spin_S": "1/2", "method": "Every coupling is calculated by DFT, and not measured, in the plane-wave PAW program VASP 6.6.1 (a patched build), with the tensors as in Szász, Hornos, Marsman and Gali (Phys. Rev. B 88, 075202). Each is under its method's name: the screened hybrid HSE06; DD-PBE0, an unscreened hybrid with a share of 1/ε∞ = 0.22 of exact exchange (with ε∞ from r²SCAN in our DFT code); the meta-GGA r²SCAN; or the GGA PBEsol. With less exact exchange a trapped carrier tends to spread further. The cell has 144 sites, on r²SCAN's lattice from our DFT code, with the Γ point alone, a cutoff of 400 eV and the PAW files Al_GW, Hf_sv, O and Y_sv. The starting structure and the spin came from an earlier search over sites, shapes and spins, in r²SCAN and HSE06 in our DFT code. HSE06 relaxed it at that spin, aiming at forces under 0.05 eV/Å. Each method was then made self-consistent at that one structure and spin, from HSE06's orbitals. The contact term includes VASP's perturbative term for the core's polarisation at O, which VASP finds with a GGA's potential in every method. It leaves out the frozen core's polarisation at Al, Hf and Y. No quadrupole coupling is given for Hf, as the field gradient there depends too much on the PAW file or on spin–orbit coupling. The calculation is scalar-relativistic, with no spin–orbit coupling, and so has no g shift and no orbital term. It has no vibrations either. Nuclear spins, moments and abundances are from EasySpin's table, after Stone (IAEA INDC(NDS)-0658 and 0650).", "lab_check": "For nuclei other than transition-metal guests' own, the method passed its check against 73 measured couplings of 45 centres: HSE06's median error in a coupling's size was 7%, with 65 within 30%. DD-PBE0's was 7%, r²SCAN's 10% and PBEsol's 19%. HSE06's median error in 16 measured quadrupole couplings' sizes was 8%, and 58 of 71 centres had the point group of their source's model. Signs weren't checked, and many of the measured values were read from abstracts or from others' tables. Another 8 measured centres have no finished calculation.", "known_error": "In tests in HSE06 on a few centres, the largest coupling of the atom with the most spin changed by up to 7% in a cell twice as large (5 centres, in SiC, AlN, Si₃N₄ and HfO₂), by up to 3% with a higher cutoff and finer grids (9 centres), and by under 1% when relaxed further (10). In the first two of those tests, weaker couplings changed by up to 11% and 6%. All of those were at the Γ point. For five more centres in smaller cells of InGaZnO₄, In₂O₃ and ZnO, three of them at a mean-value point, the higher cutoff and finer grids changed none by over 4%. In narrower gaps the spin reaches further, and the errors are larger: for Se⁺ in Si, in PBEsol, 512 sites on a mesh changed the nearest Si's coupling by about 20%, and a weaker one by over a factor of two. Each PAW file was tested on a few small radicals or free ions, against all-electron X2C in PySCF in the same functional, with the coupling's operator by our own code. Each isotope below has VASP's error in a for the worst test with s-like spin, and for the worst with pure p or d spin, whose a comes from polarisation alone, where there was such a test. Those errors are percentages of the all-electron HSE06 value, and a positive one lies on the side away from zero. With p or d spin, much of r²SCAN's and PBEsol's difference from HSE06 in a is this error in the core's treatment, so b and the atoms' spins compare the functionals more fairly. The field gradients weren't tested in that way. Quadrupole couplings of B, Zn, Ga, Ge and In may be somewhat off. Searching 61 defects again, with three times the random moves, found a lower state at 7 of their 183 stable charges (4%).", "definitions": "Couplings are for H = S·A·I, with the state's whole spin S, and include the sign of the isotope's magnetic moment. The isotropic part a is the contact term. The axial part b is half of the dipolar principal value of largest size, so an axial tensor has a + 2b along its axis and a − b across it. At g = 2, 28.0 MHz splits a line by 1 mT. Vzz is the electric field gradient's principal value of largest size, and η is |Vxx − Vyy|/|Vzz|. In the methods other than HSE06, b and Vzz are from the principal values whose axes lie nearest to HSE06's. An atom's spin is the net spin, in electrons, of all the space that is nearer to it than to any other atom, so a vacancy's is shared among its neighbours. The parts by angular momentum are those within its PAW sphere, which misses much of a diffuse orbital and can take in some of a neighbour's. Places are in Å from the defect's middle. They and the axes are in the Cartesian frame of the primitive cell below. A small v is a vacancy.", "notes": ["In the search this charge was never the lowest, at any Fermi level in the gap, so it would be seen only out of equilibrium, as after light or irradiation.", "The quadrupole coupling of Al may be somewhat too small, through its PAW file."], "structure_in_HSE06": {"in_words": "One Al lies 0.34 Å from a 7-fold site of Hf, with 6 O at 1.85 to 2.16 Å. One Y lies on a 7-fold site of Hf, with 7 O at 2.14 to 2.53 Å. Those two atoms are 3.93 Å apart.", "atoms_as_element_x_y_z_spin": ["Al -1.38 -1.37 0.32 -0.01", "Y 1.38 1.37 -0.32 0.01", "O 0.25 -2.24 0.39 0.01", "O -0.77 0.09 -0.71 0.54", "O -0.68 -0.51 1.92 0.01", "O -2.45 -2.67 1.29 0.00", "O -2.10 -2.47 -1.25 0.00", "O 0.23 3.02 0.42 0.00", "O -2.98 -0.09 1.02 0.00", "O 0.64 2.10 -2.29 0.00", "O 2.17 -0.11 1.13 0.00", "O 3.04 2.58 -1.37 0.00", "O 2.59 -0.18 -1.58 0.00", "O 2.61 2.51 1.33 0.00", "O -2.69 0.08 -1.72 0.43"]}, "spin_on_all_atoms_by_element": {"HSE06": {"Al": -0.01, "Hf": -0.02, "O": 1.02, "Y": 0.01}, "DD-PBE0": {"Al": -0.01, "Hf": -0.02, "O": 1.02, "Y": 0.01}, "r²SCAN": {"Al": -0.01, "Hf": -0.02, "O": 1.02, "Y": 0.01}, "PBEsol": {"Al": 0.0, "Hf": -0.01, "O": 1.01, "Y": 0.01}}, "isotopes": {"²⁷Al": {"I": "5/2", "γ/2π_MHz/T": 11.103, "Q_barn": 0.1466, "natural_abundance_percent": 100.0, "tests_on_radicals": {"with s-like spin": {"all_electron_a_in_HSE06_MHz": 640, "VASP's_error_percent": {"HSE06": -1, "r²SCAN": -5, "PBEsol": 0}}, "with pure p spin": {"all_electron_a_in_HSE06_MHz": -118, "VASP's_error_percent": {"HSE06": 4, "r²SCAN": 11, "PBEsol": -4}}, "VASP's_error_in_b_in_HSE06_percent": 0}}, "⁸⁹Y": {"I": "1/2", "γ/2π_MHz/T": -2.095, "natural_abundance_percent": 100.0, "tests_on_radicals": {"with pure d spin": "none", "with s-like spin": {"all_electron_a_in_HSE06_MHz": -782, "VASP's_error_percent": {"HSE06": 3, "r²SCAN": 4, "PBEsol": 3}}, "VASP's_error_in_b_in_HSE06_percent": 8}}, "¹⁷O": {"I": "5/2", "γ/2π_MHz/T": -5.774, "Q_barn": -0.0256, "natural_abundance_percent": 0.038, "tests_on_radicals": {"with s-like spin": {"all_electron_a_in_HSE06_MHz": -275, "VASP's_error_percent": {"HSE06": 3, "r²SCAN": 15, "PBEsol": 6}}, "with pure p spin": {"all_electron_a_in_HSE06_MHz": -58.8, "VASP's_error_percent": {"HSE06": 5, "r²SCAN": 69, "PBEsol": 19}}, "VASP's_error_in_b_in_HSE06_percent": 2}}, "¹⁷⁷Hf": {"I": "7/2", "γ/2π_MHz/T": 1.728, "Q_barn": 3.37, "natural_abundance_percent": 18.6, "tests_on_radicals": {"with pure d spin": "none", "with s-like spin": {"all_electron_a_in_HSE06_MHz": 511, "VASP's_error_percent": {"HSE06": 10, "r²SCAN": 10, "PBEsol": 12}}, "VASP's_error_in_b_in_HSE06_percent": -7}}}, "about_the_shells": "No symmetry was imposed on the runs. The approximate point group has those of the crystal's operations that keep the nearby atoms within 0.07 Å (0.2 Å in a flexible network, if its bonds match), and the main spins and their couplings within 15%, in HSE06 or on a mesh if one was run. Spins and tensors are averaged over it, since the supercell and its k-point often have less symmetry than the defect. Where they split like nuclei by more than that, the group found is too low. A shell is the nuclei of one element that lie about as far from the defect's middle and whose principal values match within about 5% of the largest, by symmetry or by chance. Its values are their mean, and its place, neighbours and axis are those of one of them. Only the defect's own atoms, those with the most spin and the most strongly coupled are given, and none that lies nearly as close to the defect's image in the next cell. The values are for one frozen structure, whose spin can be gathered on fewer atoms than ESR finds. A real centre that hops or tunnels between like distortions shows their average, and one on another of the host's sites may differ.", "approximate_point_group": "C1", "shells": [{"nucleus": "²⁷Al", "count": 1, "role": "the defect's own", "place_Å": "-1.38 -1.37 0.32", "from_the_nearest_atom_with_the_most_spin_Å": 1.88, "neighbours": "6 O at 1.85 to 2.16 Å", "spin_on_each_atom": {"HSE06": -0.005, "DD-PBE0": -0.005, "r²SCAN": -0.005, "PBEsol": -0.004}, "spin_in_its_sphere_in_HSE06": {"s": -0.002, "p": -0.003, "d": -0.001}, "isotropic_a_MHz": {"HSE06": -13.1, "DD-PBE0": -12.7, "r²SCAN": -12.7, "PBEsol": -11.4}, "axial_b_MHz": {"HSE06": 0.82, "DD-PBE0": 0.83, "r²SCAN": 0.73, "PBEsol": 0.77}, "principal_values_in_HSE06_MHz": [-14.2, -13.6, -11.5], "axis_of_b_in_HSE06": "0.13 0.79 -0.60", "quadrupole_coupling_eQVzz/h_MHz": {"HSE06": -3.37, "DD-PBE0": -3.38, "r²SCAN": -3.4, "PBEsol": -3.56}, "η_in_HSE06": 0.38}, {"nucleus": "⁸⁹Y", "count": 1, "role": "the defect's own", "place_Å": "1.38 1.37 -0.32", "from_the_nearest_atom_with_the_most_spin_Å": 2.53, "neighbours": "7 O at 2.14 to 2.53 Å", "spin_on_each_atom": {"HSE06": 0.009, "DD-PBE0": 0.009, "r²SCAN": 0.009, "PBEsol": 0.01}, "spin_in_its_sphere_in_HSE06": {"s": 0.001, "p": 0.009, "d": 0.004, "f": 0.001}, "isotropic_a_MHz": {"HSE06": -9.72, "DD-PBE0": -9.81, "r²SCAN": -10.5, "PBEsol": -9.51}, "axial_b_MHz": {"HSE06": -2.1, "DD-PBE0": -2.11, "r²SCAN": -2.33, "PBEsol": -2.2}, "principal_values_in_HSE06_MHz": [-13.9, -7.64, -7.6], "axis_of_b_in_HSE06": "0.81 0.58 0.12"}, {"nucleus": "¹⁷O", "count": 1, "role": "the one with the most spin in HSE06", "place_Å": "-0.77 0.09 -0.71", "neighbours": "1 Al at 1.88 Å, 1 Hf at 2.14 Å and 1 Y at 2.53 Å", "spin_on_each_atom": {"HSE06": 0.542, "DD-PBE0": 0.535, "r²SCAN": 0.51, "PBEsol": 0.469}, "spin_in_its_sphere_in_HSE06": {"s": 0.011, "p": 0.453}, "isotropic_a_MHz": {"HSE06": -57.3, "DD-PBE0": -54.4, "r²SCAN": -82.8, "PBEsol": -37.3}, "core's_part_of_a_in_HSE06_MHz": 73.2, "axial_b_MHz": {"HSE06": -85.5, "DD-PBE0": -84.4, "r²SCAN": -80.6, "PBEsol": -71.5}, "principal_values_in_HSE06_MHz": [-228, 28.5, 27.8], "axis_of_b_in_HSE06": "0.92 -0.06 0.38", "quadrupole_coupling_eQVzz/h_MHz": {"HSE06": -9.16, "DD-PBE0": -9.01, "r²SCAN": -8.37, "PBEsol": -7.33}, "η_in_HSE06": 0.66}, {"nucleus": "¹⁷O", "count": 1, "place_Å": "-2.69 0.08 -1.72", "from_the_nearest_atom_with_the_most_spin_Å": 2.17, "neighbours": "3 Hf at 2.10 to 2.15 Å and 1 O at 2.17 Å", "spin_on_each_atom": {"HSE06": 0.429, "DD-PBE0": 0.429, "r²SCAN": 0.425, "PBEsol": 0.408}, "spin_in_its_sphere_in_HSE06": {"s": 0.012, "p": 0.37}, "isotropic_a_MHz": {"HSE06": -71.8, "DD-PBE0": -68.5, "r²SCAN": -89.6, "PBEsol": -49.3}, "core's_part_of_a_in_HSE06_MHz": 60.5, "axial_b_MHz": {"HSE06": -70.9, "DD-PBE0": -70.8, "r²SCAN": -69.9, "PBEsol": -64.8}, "principal_values_in_HSE06_MHz": [-214, -1.08, -0.72], "axis_of_b_in_HSE06": "0.79 -0.19 0.58", "quadrupole_coupling_eQVzz/h_MHz": {"HSE06": -6.06, "DD-PBE0": -6.07, "r²SCAN": -5.86, "PBEsol": -5.42}, "η_in_HSE06": 0.25}, {"nucleus": "¹⁷⁷Hf", "count": 1, "place_Å": "-1.03 1.01 -2.62", "from_the_nearest_atom_with_the_most_spin_Å": 2.14, "neighbours": "7 O at 2.02 to 2.31 Å", "spin_on_each_atom": {"HSE06": -0.017, "DD-PBE0": -0.016, "r²SCAN": -0.015, "PBEsol": -0.011}, "spin_in_its_sphere_in_HSE06": {"s": -0.001, "p": -0.001, "d": -0.017}, "isotropic_a_MHz": {"HSE06": -23.7, "DD-PBE0": -22.6, "r²SCAN": -20.4, "PBEsol": -15.2}, "axial_b_MHz": {"HSE06": 0.88, "DD-PBE0": 0.88, "r²SCAN": 0.88, "PBEsol": 0.94}, "principal_values_in_HSE06_MHz": [-25.2, -24.0, -21.9], "axis_of_b_in_HSE06": "0.27 0.49 0.83"}, {"nucleus": "¹⁷⁷Hf", "count": 1, "place_Å": "-3.61 1.43 -0.33", "from_the_nearest_atom_with_the_most_spin_Å": 3.17, "neighbours": "7 O at 2.07 to 2.21 Å", "spin_on_each_atom": {"HSE06": -0.005, "DD-PBE0": -0.005, "r²SCAN": -0.005, "PBEsol": -0.004}, "spin_in_its_sphere_in_HSE06": {"d": -0.004}, "isotropic_a_MHz": {"HSE06": -8.55, "DD-PBE0": -8.37, "r²SCAN": -9.11, "PBEsol": -7.99}, "axial_b_MHz": {"HSE06": -0.38, "DD-PBE0": -0.37, "r²SCAN": -0.41, "PBEsol": -0.33}, "principal_values_in_HSE06_MHz": [-9.31, -8.32, -8.02], "axis_of_b_in_HSE06": "-0.43 0.74 0.51"}, {"nucleus": "¹⁷O", "count": 1, "place_Å": "-4.93 -0.47 -3.24", "from_the_nearest_atom_with_the_most_spin_Å": 4.9, "neighbours": "3 Hf at 2.04 to 2.13 Å", "spin_on_each_atom": {"HSE06": 0.013, "DD-PBE0": 0.014, "r²SCAN": 0.018, "PBEsol": 0.022}, "spin_in_its_sphere_in_HSE06": {"p": 0.011}, "isotropic_a_MHz": {"HSE06": -3.03, "DD-PBE0": -2.95, "r²SCAN": -4.05, "PBEsol": -2.31}, "core's_part_of_a_in_HSE06_MHz": 1.88, "axial_b_MHz": {"HSE06": -2.45, "DD-PBE0": -2.53, "r²SCAN": -3.13, "PBEsol": -3.63}, "principal_values_in_HSE06_MHz": [-7.93, -0.63, -0.53], "axis_of_b_in_HSE06": "0.76 0.44 0.48", "quadrupole_coupling_eQVzz/h_MHz": {"HSE06": -0.67, "DD-PBE0": -0.64, "r²SCAN": -0.49, "PBEsol": -0.41}, "η_in_HSE06": 0.98}, {"nucleus": "¹⁷⁷Hf", "count": 1, "place_Å": "-3.21 -1.58 -2.95", "from_the_nearest_atom_with_the_most_spin_Å": 3.71, "neighbours": "7 O at 2.03 to 2.28 Å", "spin_on_each_atom": {"HSE06": 0.0, "DD-PBE0": 0.0, "r²SCAN": -0.001, "PBEsol": 0.001}, "spin_in_its_sphere_in_HSE06": {"d": -0.001}, "isotropic_a_MHz": {"HSE06": -4.49, "DD-PBE0": -4.38, "r²SCAN": -6.31, "PBEsol": -5.4}, "axial_b_MHz": {"HSE06": 1.0, "DD-PBE0": 1.01, "r²SCAN": 0.95, "PBEsol": 1.04}, "principal_values_in_HSE06_MHz": [-5.69, -5.29, -2.49], "axis_of_b_in_HSE06": "-0.12 0.83 0.55"}], "agreement_between_methods": {"about": "Each is against HSE06. The overlap is 1 − Σ|s − s′|/Σ(|s| + |s′|) over all atoms, and is 1 where their spins are the same. The counts and the mean are over the shells above that have a principal value of 5 MHz or more in HSE06, and the mean is of the changes' sizes, in the principal value whose axis lies nearest to that of HSE06's largest. DD-PBE0 has nearly HSE06's share of exact exchange in this host, so their agreement is little test.", "DD-PBE0": {"overlap_of_the_atoms'_spins": 0.99, "shells_with_the_same_sign_of_a": "8 of 8", "same_strongest_shell": true, "mean_change_in_the_largest_principal_value_percent": 2}, "r²SCAN": {"overlap_of_the_atoms'_spins": 0.97, "shells_with_the_same_sign_of_a": "8 of 8", "same_strongest_shell": true, "mean_change_in_the_largest_principal_value_percent": 13}, "PBEsol": {"overlap_of_the_atoms'_spins": 0.91, "shells_with_the_same_sign_of_a": "8 of 8", "same_strongest_shell": true, "mean_change_in_the_largest_principal_value_percent": 16}}, "host_crystal": {"space_group": "P2_1/c", "primitive_cell_Å": ["5.1136 0.0000 -0.0068", "0.0000 5.1816 0.0000", "-0.8647 0.0000 5.2237"], "supercell_matrix": [[-1, 2, -1], [1, 2, 1], [2, -1, -1]], "nearest_image_Å": 12.4}, "run_times": ["a rough start in PBEsol or PBEsol+U, an HSE06 relaxation, and the couplings in HSE06 and then in the three other methods, in VASP (144 atoms): 8,051 s on 16 vCPUs (AMD EPYC)."]}